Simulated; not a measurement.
{"formula": "Mn3Se2S4", "space_group": "P3m1", "property": "magnetic ground state among collinear orders", "method": {"name": "r²SCAN+rVV10", "program": "dft", "known_error": "On metals of V to Ni other than oxides and halides in our tests, it told rightly whether a magnet has a net moment or is an antiferromagnet in 82 of 96, made strong magnets' net moments 14% too large on average, and gave moments to 13 of 22 that have no magnetic order. Its competing phases and elements may have used any of our builds. Put on one zero, their energies agreed within 0.13 meV per atom in nine of ten, but about one magnetic run in fifty ended in another state."}, "notes": ["The moments are spins alone, and a site's is that within a sphere whose radius is about 0.4 of its atom's shortest bond.", "A label such as Mn1 counts that element's sites, in the structure's order.", "The polarisation is averaged over about 0.1 eV.", "Moments that are too large can reverse the polarisation's sign, as they do in iron.", "In our tests, without rVV10, r²SCAN made most magnetic metals' net moments too large, a few by over half. A weak moment can be several times too large, and even a large one may not be real.", "r²SCAN's large moments on Mn made several metals' volumes over 5% too large in our tests."], "caution": "Some of these results are doubtful; see the notes after them.", "values": {"magnetic_order": "ferromagnetic", "kind_of_order_is_decided_in_this_method": false, "net_moment_μB_per_formula_unit": 9.0, "magnetisation_T": 0.61, "site_moments_μB": {"Mn1": 3.07, "Mn2": 3.1, "Mn3": 3.07, "Se1": -0.14, "Se2": -0.15, "S1": -0.12, "S2": -0.08, "S3": -0.11, "S4": -0.07}, "spin_polarisation_at_fermi_level_percent": 97, "list_of_orders": [{"order": "parallel spins", "energy_meV_per_magnetic_atom": 0}, {"order": "spins opposed in none of the Mn1–Mn2 pairs at 5.41 Å, none of the Mn1–Mn3 pairs at 5.74 Å and all of the Mn2–Mn3 pairs at 5.79 Å", "energy_meV_per_magnetic_atom": 2.3}, {"order": "spins opposed in all of the Mn1–Mn2 pairs at 5.41 Å, none of the Mn1–Mn3 pairs at 5.74 Å and none of the Mn2–Mn3 pairs at 5.79 Å", "energy_meV_per_magnetic_atom": 2.6}]}, "structure": {"cell": {"a": 3.423, "c": 16.996}, "sites": [["Mn", "1a", 0, 0, 0], ["Mn", "1a", 0, 0, 0.3194], ["Mn", "1a", 0, 0, 0.6612], ["Se", "1b", "1/3", "2/3", 0.575], ["Se", "1b", "1/3", "2/3", 0.9137], ["S", "1b", "1/3", "2/3", 0.2441], ["S", "1c", "2/3", "1/3", 0.0739], ["S", "1c", "2/3", "1/3", 0.395], ["S", "1c", "2/3", "1/3", 0.7353]], "relaxed_in": "r²SCAN+rVV10", "starting_structure": "a calculated one, made by putting other elements into a structure from the Materials Project or the Crystallography Open Database and relaxing it with the learned potential PET-OMat"}, "ground_state": {"method": "r²SCAN+rVV10", "program": "dft", "energy_above_hull_meV_per_atom": 7}, "notes_on_the_results": {"notes": ["By their coarse meshes of k-points, the list's energies can be several meV off.", "The crystal's relaxation moved far from the starting structure.", "The magnetic order is undecided, since the lowest states are too close to rank with confidence. One of them has opposed spins and no net moment, and the values are for another.", "This is the lowest state found from 22 collinear starts. The list's distances and energies, per Mn, are from rougher runs with fewer k-points, on the structure relaxed from parallel spins. With the two compared states relaxed and with the full k-points, the best other state of short period (spins opposed in all of the Mn1–Mn2 pairs at 5.41 Å, none of Mn1–Mn3 at 5.74 Å and all of Mn2–Mn3 at 5.79 Å) lies 1.7 meV per Mn higher. An order that turns over less often, as with two layers up and two down, or unevenly, as with one spin in four, lies closer to parallel spins, at +1.1 meV per Mn with the full k-points, but isn't counted as the best other state. At least one more order whose period is longer than the shortest in its direction lies closer too, and isn't counted either. The list leaves out further states, from +2.7 up.", "The minority spin has a gap of 0.37 eV, with the Fermi level within 0.05 eV of its lower edge.", "The ground state's bands, in r²SCAN+rVV10, touch or overlap only slightly, and that functional can close a real gap."]}}